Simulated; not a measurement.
{"formula": "MnPSe3", "space_group": "C2/m", "property": "relaxed structure and formation energy", "method": {"name": "r²SCAN+rVV10", "program": "dft", "known_error": "On layered crystals in our tests, it missed measured formation enthalpies by 0.08 eV per atom and volumes by 1.9% on average. Its competing phases and elements may have used any of our builds. Put on one zero, their energies agreed within 0.13 meV per atom in nine of ten, but about one magnetic run in fifty ended in another state."}, "notes": ["A learned potential took the relaxation's first steps, and DFT finished it. No distortion of lower symmetry was looked for, except any that an order of spins or orbitals brings, so the crystal may be unstable against one.", "The hull is built from a list of measured and predicted phases of these elements, in the same method. Most of those were relaxed by a learned potential and then loosely by DFT, which in a few left the potential's cell as it was.", "In our tests the cohesive energies of 22 transition metals missed by 0.4 eV per atom on average, and a compound carries its elements' errors in proportion.", "A label such as Se1 counts that element's sites, in the structure's order.", "Without a U, the gap in r²SCAN+rVV10 of a compound with moments on an open d shell can be several times too narrow.", "r²SCAN+rVV10 can choose the wrong magnetic order, or give one to a crystal that really has none."], "values": {"formation_energy_eV_per_atom": -0.503, "energy_above_hull_meV_per_atom": 0, "cohesive_energy_eV_per_atom": 3.53, "band_gap_eV": 1.45, "gap_is_direct": false, "least_direct_gap_eV": 1.56, "density_g_per_cm3": 4.54, "volume_Å3_per_atom": 23.62, "magnetic_order": "antiferromagnetic", "kind_of_order_is_decided_in_this_method": true, "net_moment_μB_per_formula_unit": 0.0, "dimensions_of_bonding": 2, "is_polar": false, "nearest_neighbours_Å": {"P–Se": 2.19, "Mn–Se": 2.71}, "neighbours": {"Mn": "6 Se (4 at 2.71 and 2 at 2.72 Å) [MnSe₆ octahedron, angles 85 to 95°]", "P": "3 Se at 2.19 Å and 1 P at 2.22 Å", "Se1": "1 P at 2.19 Å and 2 Mn at 2.71 Å", "Se2": "1 P at 2.19 Å and 2 Mn at 2.71 and 2.72 Å"}, "shortest_distances_of_other_pairs_Å": {"Mn–Mn": 3.66}, "lowest_mixture_of_other_formulas": [{"formula": "MnSe2", "space_group": "P-3m1", "share_of_atoms": 0.6, "formation_energy_eV_per_atom": -0.685, "structure_is_by_analogy": true}, {"formula": "PSe", "space_group": "P2_1/c", "share_of_atoms": 0.4, "formation_energy_eV_per_atom": -0.082, "structure_is_from": "the Materials Project"}], "energy_above_that_mixture_meV_per_atom": -60}, "measured": ["Measured on MnPSe3 (R-3): band gap 2.5 eV.", "Measured on MnPSe3 (rhombohedral van der Waals layered, R-3): band gap 2.27 eV (optical absorption).", "Measured on MnPSe3 (R-3): band gap 2.29 eV (295 K, optical transmission).", "Measured on MnPSe3 (R-3): optical gap 2.27 eV (at an unstated temperature, by optical absorption)."], "structure": {"cell": {"a": 6.347, "b": 11.002, "c": 7.074, "beta": 107.01}, "sites": [["Mn", "4g", 0, 0.1673, 0], ["P", "4i", 0.4463, 0, 0.8356], ["Se", "4i", 0.2483, 0, 0.2501], ["Se", "8j", 0.2483, 0.3336, 0.2515]], "relaxed_in": "r²SCAN+rVV10", "before_relaxation": {"source": "a calculated one from the Open Quantum Materials Database", "space_group": "C2/m", "cell": {"a": 6.375, "b": 11.04, "c": 7.269, "beta": 106.78}, "sites": [["Mn", "4g", 0, 0.1672, 0], ["P", "4i", 0.4471, 0, 0.8393], ["Se", "4i", 0.2431, 0, 0.2431], ["Se", "8j", 0.2484, 0.3317, 0.2442]]}}, "notes_on_the_results": {"notes": ["Through its 6 Se, Mn shares edges with 3 Mn, and corners with 6 P. Through its 3 Se, P shares corners with 6 Mn.", "The strongest bonds, judged by their lengths, form layers, and the shortest contact between those is P–Se at 3.96 Å.", "The formation energy is relative to antiferromagnetic δ-Mn (lower in r²SCAN+rVV10 than its usual form), black P (measured enthalpies usually start from red P or else from white P, which lies higher) and trigonal Se.", "The MnSe₂ in the mixture lies 50 meV per atom below a measured form, which is in space group Pa-3 (COD 1010097).", "Another structure of this formula, one from the Materials Project in space group R-3, lies 1 meV per atom below the crystal, which counts as a tie, and has nearly the same volume.", "The band gap is indirect, from the zone-boundary point k = (0, 1, 0) to a point near k = (0.65, 0, −0.43). The least direct gap lies at a point near k = (0.28, 0.96, −0.22). Here k is in the reciprocal axes of the conventional cell."]}, "run_times": {"relaxation_and_ground_state": ["The learned potential PET-OMat, first guess at the structure, which DFT may not use (10 atoms): 10 s on 4 vCPUs (AMD EPYC).", "r²SCAN+rVV10 single point (10 atoms, 40 k-points, spin-polarised): 20 s on 4 vCPUs (AMD EPYC).", "r²SCAN+rVV10 single point, 17 runs (spin-polarised): from 7 s (10 atoms, 100 k-points, light settings) to 16 s (20 atoms, 48 k-points, light settings) on 16 vCPUs (AMD EPYC), summing to 2.9 min.", "r²SCAN+rVV10 relaxation, 4 runs (10 atoms, spin-polarised): from 13 s (180 k-points, 2 steps) to 25 s (180 k-points, 4 steps) on 16 vCPUs (AMD EPYC), summing to 78 s.", "r²SCAN+rVV10 single point with band energies, 3 runs (10 atoms, 180 k-points, spin-polarised): from 19 s (bands at 37 k-points) to 31 s (bands at 67 k-points) on 16 vCPUs (AMD EPYC), summing to 76 s.", "Together these used 89 vCPU-minutes."]}}